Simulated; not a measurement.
{"formula": "GdCuSi", "space_group": "P6_3/mmc", "property": "orbital make-up of the electronic states", "method": {"name": "r²SCAN, with Löwdin's projections of the states", "program": "our DFT code", "known_error": "In our tests on 61 crystals, our DFT code and VASP agreed within 0.05 eV on a centre and 1 point on a share nine times in ten, but another choice of orbitals often changes a share by 10 to 60% of itself, and typically moves a centre by 0.1 eV, or by 0.3 for an early metal's d and 0.7 for a metal's p."}, "notes": ["Our DFT code projects the states on free atoms' orbitals, made orthogonal by Löwdin's method, and our own script averages over energy, so counts and shares are approximate.", "A shell's centre is the mean energy of the middle 80% of its filled states, over all its element's atoms, and its marks are the means around their 10% and 90% points. Its count includes its share of the bonds, so a formally empty shell has one too.", "r²SCAN puts Gd's filled 4f states about 3 eV too high, and its empty ones too low.", "Energies are from the Fermi level, and states are counted down to −12 eV, or −17 for Gd 5d and Si 3p. A shell may have gaps between its marks, so its centre is a mean and needn't be a level. Weight in a distant band can pull a mark far out, and the centre too.", "Densities of states are of both spins, and are converged to about 5%, except beside narrow peaks and in dips. Those at the Fermi level are averaged over about 0.1 eV, so beside a steep edge they take in its tail.", "The rest of the states lies in shells that aren't named, such as most elements' outer s, or in no orbital, as between the atoms. Most metals' empty p shells aren't projected on, so their neighbours' counts and shares take in part of that weight.", "The d shell of Gd is wide enough to take in part of the neighbours' states, so its weight in the filled states and at the Fermi level can be too high.", "These states are calculated without spin–orbit coupling, which would split Gd 4f.", "The remaining notes are on the crystal's structure and ground state.", "r²SCAN can choose the wrong magnetic order in a metal."], "caution": "The crystal's structure or ground state is in some doubt; see the notes after the results.", "structure": {"cell": {"a": 4.092, "c": 7.911}, "sites": [["Gd", "2a", 0, 0, 0], ["Cu", "2c", "1/3", "2/3", 0.25], ["Si", "2d", "1/3", "2/3", 0.75]], "relaxed_in": "r²SCAN", "starting_structure": "a calculated one from the Materials Project"}, "values": {"filled_shells": {"Gd 5d": {"electrons_per_atom": 2.1, "centre_eV": -2.5, "lower_mark_eV": -7.0, "upper_mark_eV": -0.4}, "Gd 4f": {"electrons_per_atom": 7.0, "centre_eV": -5.14, "lower_mark_eV": -5.2, "upper_mark_eV": -5.1}, "Cu 3d": {"electrons_per_atom": 9.7, "centre_eV": -3.43, "lower_mark_eV": -4.1, "upper_mark_eV": -2.5}, "Si 3p": {"electrons_per_atom": 3.4, "centre_eV": -2.34, "lower_mark_eV": -4.7, "upper_mark_eV": -0.6}}, "states_at_the_fermi_level_per_eV_per_atom": 0.46, "mean_states_per_eV_per_atom_in_ranges_from_the_fermi_level": {"−1.5 to 0 eV": 0.65, "−0.3 to 0 eV": 0.37, "0 to 0.3 eV": 0.41, "0 to 1.5 eV": 0.42}, "shares_at_the_fermi_level_percent": {"Gd 5d": 62, "Si 3p": 18, "Cu 3d": 8, "Gd 4f": 1, "the rest": 11}, "states_at_the_fermi_level_per_eV_per_atom_of_its_element": {"Gd 5d": 0.85, "Gd 4f": 0.016, "Cu 3d": 0.1, "Si 3p": 0.25}}, "ground_state": {"method": "r²SCAN", "program": "our DFT code", "energy_above_hull_meV_per_atom": 0, "magnetic_order": "ferromagnetic", "kind_of_order_is_decided_in_this_method": false}, "notes_on_the_results": {"notes": ["Within 1.5 eV of the Fermi level the density of states, per eV and atom and averaged over about 0.1 eV, is highest (1.21) at −0.75 eV. It stays above half of that from −1.18 to −0.53 eV. Within 1.5 eV of the Fermi level it is lowest (0.28) at the upper end of that range.", "The remaining notes are on the crystal's structure and ground state.", "Learned potentials relaxed some other structures of this formula and put them higher, and DFT didn't calculate them, so one may still be lower.", "The magnetic order is undecided, since the lowest states are too close to rank with confidence."]}, "run_times": {"this_property": ["Our DFT code, r²SCAN single point with density of states (6 atoms, 500 k-points, 3,249-point k-mesh for the density of states, spin-polarised): 24 s on 16 vCPUs (AMD EPYC)."]}}